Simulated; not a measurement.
{"formula": "Li2TlInS4", "space_group": "I-4", "property": "orbital make-up of the electronic states", "method": {"name": "r²SCAN, with Löwdin's projections of the states", "program": "our DFT code", "known_error": "In our tests on 61 crystals, our DFT code and VASP agreed within 0.05 eV on a centre and 1 point on a share nine times in ten, but another choice of orbitals often changes a share by 10 to 60% of itself, and typically moves a centre by 0.1 eV, or by 0.3 for an early metal's d and 0.7 for a metal's p."}, "notes": ["Our DFT code projects the states on free atoms' orbitals, made orthogonal by Löwdin's method, and our own script averages over energy, so counts and shares are approximate.", "A shell's centre is the mean energy of the middle 80% of its filled states, over all its element's atoms, and its marks are the means around their 10% and 90% points. Its count includes its share of the bonds, so a formally empty shell has one too.", "Energies are from the valence-band top, and states are counted down to −17 eV. A shell may have gaps between its marks, so its centre is a mean and needn't be a level. Weight in a distant band can pull a mark far out, and the centre too.", "The shares of the highest filled and the lowest empty state are means over any states that are degenerate with them. Those within 0.3 eV can differ, since a flatter band nearby can outweigh that state.", "The rest of the states lies in shells that aren't named, such as most elements' outer s, or in no orbital, as between the atoms. Most metals' empty p shells aren't projected on, so their neighbours' counts and shares take in part of that weight.", "These states are calculated without spin–orbit coupling, which would split In 5p and Tl 6p.", "The remaining notes are on the crystal's structure and ground state.", "The gap in r²SCAN is typically 20 to 30% too narrow, by our tests."], "structure": {"cell": {"a": 5.722, "c": 11.377}, "sites": [["Li", "2a", 0, 0, 0], ["Li", "2c", 0, 0.5, 0.25], ["Tl", "2b", 0, 0, 0.5], ["In", "2d", 0, 0.5, 0.75], ["S", "8g", 0.2388, 0.244, 0.1276]], "relaxed_in": "r²SCAN", "starting_structure": "a calculated one from the Open Quantum Materials Database"}, "values": {"filled_shells": {"Tl 6s": {"electrons_per_atom": 1.1, "centre_eV": -6.0, "lower_mark_eV": -11.9, "upper_mark_eV": -4.4}, "Tl 6p": {"electrons_per_atom": 1.5, "centre_eV": null, "lower_mark_eV": null, "upper_mark_eV": -1.1}, "In 5s": {"electrons_per_atom": 0.9, "centre_eV": -5.63, "lower_mark_eV": -12.3, "upper_mark_eV": -3.8}, "In 5p": {"electrons_per_atom": 1.5, "centre_eV": null, "lower_mark_eV": null, "upper_mark_eV": -1.4}, "S 3p": {"electrons_per_atom": 4.8, "centre_eV": -1.51, "lower_mark_eV": -3.9, "upper_mark_eV": -0.5}}, "shares_within_0.3_eV_of_the_valence_band_top_percent": {"S 3p": 96, "Tl 6p": 1, "the rest": 3}, "shares_within_0.3_eV_of_the_conduction_band_bottom_percent": {"S 3p": 42, "Tl 6s": 23, "In 5s": 5, "the rest": 29}, "shares_of_the_highest_filled_state_percent": {"S 3p": 97, "Tl 6p": 1, "the rest": 3}, "shares_of_the_lowest_empty_state_percent": {"S 3p": 36, "Tl 6s": 22, "In 5s": 6, "the rest": 36}}, "ground_state": {"method": "r²SCAN", "program": "our DFT code", "energy_above_hull_meV_per_atom": 1, "magnetic_order": "none"}, "notes_on_the_results": {"notes": ["Part of Tl 6p lies far down, among the s bands, which pull its lower mark down to −12.1 eV, and can pull its centre too, which comes out at −4.53 eV, so neither is given as a value.", "Part of In 5p lies far down, among the s bands, which pull its lower mark down to −11.9 eV, and can pull its centre too, which comes out at −4.91 eV, so neither is given as a value."]}, "run_times": {"this_property": ["Our DFT code, r²SCAN single point with density of states (8 atoms, 5×5×5 k-mesh, 11×11×11 k-mesh for the density of states): 13 s on 16 vCPUs (AMD EPYC)."]}}